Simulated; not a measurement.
{"series": "A free film of Hf0.5Zr0.5O2 with faces that come from the fluorite cube's {111}, 2 layers of cations thick, at its crystal's own lattice, with 4 × (H2O taken up) on each face of the cell", "what_changes": "the phase and its face", "about": "These values are gathered from the members' own records, and the series may have further members that aren't given here. A pair of members is compared in the methods that have both. The methods disagree on it if two put it in opposite orders, each by more than any stated margin, and it's otherwise too close to tell if one is within that margin. Signs are counted likewise. A percentage is null where the mean size is within the margin. Agreement between methods doesn't show that they're right.", "quantities": [{"quantity": "the mean surface energy of its two faces, against free H2O at 0 K, in J/m²", "methods_and_checks": ["Single points, in VASP unless another code is named, on r²SCAN+rVV10 structures that the learned potential PET-MAD searched, at 0 K with static nuclei. One-shot HSE06 is HSE06's energy and levels on r²SCAN+rVV10's orbitals, without self-consistency. r²SCAN+rVV10's adsorption energies of water, with no vibrations, against 10 heats measured on oxides' powders: 39% off on average (our mark is 25%), and 10 are too large in size; the changes between them are 59% off (mark 50%), and 26 of 33 go the right way. This missed our marks. r²SCAN+rVV10's adsorption energies of water and ammonia, with no vibrations, against 6 from thermal desorption off single faces of TiO2 and MgO: 24% off on average (our mark is 25%), and 5 are too large in size; the changes between them are 40% off (mark 50%), and 6 of 6 go the right way. This met our marks. r²SCAN+rVV10's surface energies with water, against 7 measured on powders: 62% off on average (our mark is 25%), and 0 are too large in size; the changes between them are 92% off (mark 50%), and 13 of 17 go the right way. This missed our marks. A search with twice the effort, from another seed, found a lower form, by over 0.02 J/m², in 3 of 34 films with an ending or moved ions that keep their phase. The largest gain was 0.09 J/m², or 8% of their mean surface energy. The records give the forms so found, but a film with no such start may have missed as much."], "members": [{"member": "monoclinic (P2₁/c), (-111)", "note": "Some of its molecules are on no cation, and its levels depend on how those are turned, so they aren't compared.", "r²SCAN+rVV10": -0.4, "r²SCAN": -0.418, "PBEsol": -0.503, "LDA": -0.816, "one-shot HSE06": -0.296, "HSE06": -0.305}, {"member": "monoclinic (P2₁/c), (111)", "r²SCAN+rVV10": -0.172, "r²SCAN": -0.195, "PBEsol": -0.241, "LDA": -0.529, "one-shot HSE06": -0.071, "HSE06": -0.077}, {"member": "polar orthorhombic (Pca2₁), (111)", "note": "Its faces have over 11 μC/cm² of uncancelled charge. Its polar shift is only rough, and can be off by up to 40% of the crystal's. It's taken from its middle cations' bonded anions alone, as the film is too thin or too rearranged for their whole cages. Some of its molecules are on no cation, and its levels depend on how those are turned, so they aren't compared."}, {"member": "tetragonal (P4₂/nmc), (101)", "note": "A film that we count as having left this phase is 0.03 J/m² lower in r²SCAN+rVV10.", "r²SCAN+rVV10": -0.326, "r²SCAN": -0.354, "PBEsol": -0.366, "LDA": -0.673, "one-shot HSE06": -0.213, "HSE06": -0.218}], "agreement": {"margin": 0.02, "all methods": {"on_each_member's_sign": {"agree": 3, "disagree": 0}, "on_each_pair's_order": {"agree": 3, "disagree": 0}}, "r²SCAN against r²SCAN+rVV10": {"on_each_member's_sign": {"agree": 3, "disagree": 0}, "on_each_pair's_order": {"agree": 3, "disagree": 0}, "mean_difference": -0.023, "mean_absolute_difference_as_percent_of_the_mean_size": 7.7, "mean_absolute_difference_in_changes_between_members_as_percent_of_their_mean_size": 4.4}, "PBEsol against r²SCAN+rVV10": {"on_each_member's_sign": {"agree": 3, "disagree": 0}, "on_each_pair's_order": {"agree": 3, "disagree": 0}, "mean_difference": -0.0707, "mean_absolute_difference_as_percent_of_the_mean_size": 23.6, "mean_absolute_difference_in_changes_between_members_as_percent_of_their_mean_size": 27.6}, "LDA against r²SCAN+rVV10": {"on_each_member's_sign": {"agree": 3, "disagree": 0}, "on_each_pair's_order": {"agree": 3, "disagree": 0}, "mean_difference": -0.373, "mean_absolute_difference_as_percent_of_the_mean_size": 124.7, "mean_absolute_difference_in_changes_between_members_as_percent_of_their_mean_size": 30.3}, "one-shot HSE06 against r²SCAN+rVV10": {"on_each_member's_sign": {"agree": 3, "disagree": 0}, "on_each_pair's_order": {"agree": 3, "disagree": 0}, "mean_difference": 0.106, "mean_absolute_difference_as_percent_of_the_mean_size": 35.4, "mean_absolute_difference_in_changes_between_members_as_percent_of_their_mean_size": 5.3}, "HSE06 against r²SCAN+rVV10": {"on_each_member's_sign": {"agree": 3, "disagree": 0}, "on_each_pair's_order": {"agree": 3, "disagree": 0}, "mean_difference": 0.0993, "mean_absolute_difference_as_percent_of_the_mean_size": 33.2, "mean_absolute_difference_in_changes_between_members_as_percent_of_their_mean_size": 5.7}}}, {"quantity": "the film's energy over the compound's usual crystal, against free H2O at 0 K, in meV per cation", "methods_and_checks": ["Single points, in VASP unless another code is named, on r²SCAN+rVV10 structures that the learned potential PET-MAD searched, at 0 K with static nuclei. One-shot HSE06 is HSE06's energy and levels on r²SCAN+rVV10's orbitals, without self-consistency. r²SCAN+rVV10's adsorption energies of water, with no vibrations, against 10 heats measured on oxides' powders: 39% off on average (our mark is 25%), and 10 are too large in size; the changes between them are 59% off (mark 50%), and 26 of 33 go the right way. This missed our marks. r²SCAN+rVV10's adsorption energies of water and ammonia, with no vibrations, against 6 from thermal desorption off single faces of TiO2 and MgO: 24% off on average (our mark is 25%), and 5 are too large in size; the changes between them are 40% off (mark 50%), and 6 of 6 go the right way. This met our marks. r²SCAN+rVV10's surface energies with water, against 7 measured on powders: 62% off on average (our mark is 25%), and 0 are too large in size; the changes between them are 92% off (mark 50%), and 13 of 17 go the right way. This missed our marks. A search with twice the effort, from another seed, found a lower form, by over 0.02 J/m², in 3 of 34 films with an ending or moved ions that keep their phase. The largest gain was 0.09 J/m², or 8% of their mean surface energy. The records give the forms so found, but a film with no such start may have missed as much."], "members": [{"member": "monoclinic (P2₁/c), (-111)", "note": "Some of its molecules are on no cation, and its levels depend on how those are turned, so they aren't compared.", "r²SCAN+rVV10": -274.1, "r²SCAN": -286.9, "PBEsol": -345.3, "LDA": -559.6, "one-shot HSE06": -203.3, "HSE06": -208.9}, {"member": "monoclinic (P2₁/c), (111)", "r²SCAN+rVV10": -131.3, "r²SCAN": -149.4, "PBEsol": -183.9, "LDA": -404.7, "one-shot HSE06": -54.0, "HSE06": -59.0}, {"member": "polar orthorhombic (Pca2₁), (111)", "note": "Its faces have over 11 μC/cm² of uncancelled charge. Its polar shift is only rough, and can be off by up to 40% of the crystal's. It's taken from its middle cations' bonded anions alone, as the film is too thin or too rearranged for their whole cages. Some of its molecules are on no cation, and its levels depend on how those are turned, so they aren't compared.", "r²SCAN+rVV10": -154.0, "r²SCAN": -160.1, "PBEsol": -200.8, "LDA": -437.6, "one-shot HSE06": -63.1, "HSE06": -68.2}, {"member": "tetragonal (P4₂/nmc), (101)", "note": "A film that we count as having left this phase is 0.03 J/m² lower in r²SCAN+rVV10.", "r²SCAN+rVV10": -134.6, "r²SCAN": -135.2, "PBEsol": -151.1, "LDA": -388.6, "one-shot HSE06": -23.9, "HSE06": -28.6}], "agreement": {"margin": 3.0, "all methods": {"on_each_member's_sign": {"agree": 4, "disagree": 0}, "on_each_pair's_order": {"agree": 5, "disagree": 1}}, "r²SCAN against r²SCAN+rVV10": {"on_each_member's_sign": {"agree": 4, "disagree": 0}, "on_each_pair's_order": {"agree": 5, "disagree": 1}, "mean_difference": -9.4, "mean_absolute_difference_as_percent_of_the_mean_size": 5.4, "mean_absolute_difference_in_changes_between_members_as_percent_of_their_mean_size": 13.2}, "PBEsol against r²SCAN+rVV10": {"on_each_member's_sign": {"agree": 4, "disagree": 0}, "on_each_pair's_order": {"agree": 5, "disagree": 1}, "mean_difference": -46.8, "mean_absolute_difference_as_percent_of_the_mean_size": 27.0, "mean_absolute_difference_in_changes_between_members_as_percent_of_their_mean_size": 37.9}, "LDA against r²SCAN+rVV10": {"on_each_member's_sign": {"agree": 4, "disagree": 0}, "on_each_pair's_order": {"agree": 5, "disagree": 1}, "mean_difference": -274.0, "mean_absolute_difference_as_percent_of_the_mean_size": 158.0, "mean_absolute_difference_in_changes_between_members_as_percent_of_their_mean_size": 23.4}, "one-shot HSE06 against r²SCAN+rVV10": {"on_each_member's_sign": {"agree": 4, "disagree": 0}, "on_each_pair's_order": {"agree": 5, "disagree": 1}, "mean_difference": 87.4, "mean_absolute_difference_as_percent_of_the_mean_size": 50.4, "mean_absolute_difference_in_changes_between_members_as_percent_of_their_mean_size": 29.8}, "HSE06 against r²SCAN+rVV10": {"on_each_member's_sign": {"agree": 4, "disagree": 0}, "on_each_pair's_order": {"agree": 5, "disagree": 1}, "mean_difference": 82.3, "mean_absolute_difference_as_percent_of_the_mean_size": 47.4, "mean_absolute_difference_in_changes_between_members_as_percent_of_their_mean_size": 30.3}}}, {"quantity": "the film's gap, in eV", "methods_and_checks": ["Single points, in VASP unless another code is named, on r²SCAN+rVV10 structures that the learned potential PET-MAD searched, at 0 K with static nuclei. One-shot HSE06 is HSE06's energy and levels on r²SCAN+rVV10's orbitals, without self-consistency. The crystals' ionisation energies in HSE06, one-shot or self-consistent, against 9 from photoemission on oxides and GaN: 7% off on average (our mark is 10%), and 3 are too large in size; the changes between them are 71% off (mark 50%), and 24 of 27 go the right way. This missed our marks. A search with twice the effort, from another seed, found a lower form, by over 0.02 J/m², in 3 of 34 films with an ending or moved ions that keep their phase. The largest gain was 0.09 J/m², or 8% of their mean surface energy. The records give the forms so found, but a film with no such start may have missed as much. With hydrogen on the faces, the levels depend on which of several nearly tied arrangements is lowest. In 33 of our first 94 watered films with several forms, those within 0.1 eV of each other differed by over 0.5 eV in the vacuum's step, and by up to 1.9 eV, or 30% of an ionisation energy. One-shot gaps are wider than self-consistent ones by 10% in TiO2, 32% in CeO2, and within 5% of them in our other compounds that had both."], "members": [{"member": "monoclinic (P2₁/c), (-111)", "note": "Some of its molecules are on no cation, and its levels depend on how those are turned, so they aren't compared."}, {"member": "monoclinic (P2₁/c), (111)", "r²SCAN+rVV10": 4.68, "one-shot HSE06": 5.94, "HSE06": 5.84}, {"member": "polar orthorhombic (Pca2₁), (111)", "note": "Its faces have over 11 μC/cm² of uncancelled charge. Its polar shift is only rough, and can be off by up to 40% of the crystal's. It's taken from its middle cations' bonded anions alone, as the film is too thin or too rearranged for their whole cages. Some of its molecules are on no cation, and its levels depend on how those are turned, so they aren't compared."}, {"member": "tetragonal (P4₂/nmc), (101)", "note": "A film that we count as having left this phase is 0.03 J/m² lower in r²SCAN+rVV10.", "r²SCAN+rVV10": 4.97, "one-shot HSE06": 5.76, "HSE06": 5.7}], "agreement": {"margin": 0.05, "all methods": {"on_each_member's_sign": {"agree": 2, "disagree": 0}, "on_each_pair's_order": {"agree": 0, "disagree": 1}}, "one-shot HSE06 against r²SCAN+rVV10": {"on_each_member's_sign": {"agree": 2, "disagree": 0}, "on_each_pair's_order": {"agree": 0, "disagree": 1}, "mean_difference": 1.03, "mean_absolute_difference_as_percent_of_the_mean_size": 21.2, "mean_absolute_difference_in_changes_between_members_as_percent_of_their_mean_size": 162.1}, "HSE06 against r²SCAN+rVV10": {"on_each_member's_sign": {"agree": 2, "disagree": 0}, "on_each_pair's_order": {"agree": 0, "disagree": 1}, "mean_difference": 0.945, "mean_absolute_difference_as_percent_of_the_mean_size": 19.6, "mean_absolute_difference_in_changes_between_members_as_percent_of_their_mean_size": 148.3}}}, {"quantity": "the crystal's ionisation energy through the film's faces, as their mean, in eV", "methods_and_checks": ["Single points, in VASP unless another code is named, on r²SCAN+rVV10 structures that the learned potential PET-MAD searched, at 0 K with static nuclei. One-shot HSE06 is HSE06's energy and levels on r²SCAN+rVV10's orbitals, without self-consistency. The crystals' ionisation energies in HSE06, one-shot or self-consistent, against 9 from photoemission on oxides and GaN: 7% off on average (our mark is 10%), and 3 are too large in size; the changes between them are 71% off (mark 50%), and 24 of 27 go the right way. This missed our marks. A search with twice the effort, from another seed, found a lower form, by over 0.02 J/m², in 3 of 34 films with an ending or moved ions that keep their phase. The largest gain was 0.09 J/m², or 8% of their mean surface energy. The records give the forms so found, but a film with no such start may have missed as much. With hydrogen on the faces, the levels depend on which of several nearly tied arrangements is lowest. In 33 of our first 94 watered films with several forms, those within 0.1 eV of each other differed by over 0.5 eV in the vacuum's step, and by up to 1.9 eV, or 30% of an ionisation energy. One-shot gaps are wider than self-consistent ones by 10% in TiO2, 32% in CeO2, and within 5% of them in our other compounds that had both."], "members": [{"member": "monoclinic (P2₁/c), (-111)", "note": "Some of its molecules are on no cation, and its levels depend on how those are turned, so they aren't compared."}, {"member": "monoclinic (P2₁/c), (111)", "r²SCAN+rVV10": 6.43, "one-shot HSE06": 7.16, "HSE06": 7.15}, {"member": "polar orthorhombic (Pca2₁), (111)", "note": "Its faces have over 11 μC/cm² of uncancelled charge. Its polar shift is only rough, and can be off by up to 40% of the crystal's. It's taken from its middle cations' bonded anions alone, as the film is too thin or too rearranged for their whole cages. Some of its molecules are on no cation, and its levels depend on how those are turned, so they aren't compared."}, {"member": "tetragonal (P4₂/nmc), (101)", "note": "A film that we count as having left this phase is 0.03 J/m² lower in r²SCAN+rVV10.", "r²SCAN+rVV10": 5.97, "one-shot HSE06": 6.67, "HSE06": 6.67}], "agreement": {"margin": 0.05, "all methods": {"on_each_member's_sign": {"agree": 2, "disagree": 0}, "on_each_pair's_order": {"agree": 1, "disagree": 0}}, "one-shot HSE06 against r²SCAN+rVV10": {"on_each_member's_sign": {"agree": 2, "disagree": 0}, "on_each_pair's_order": {"agree": 1, "disagree": 0}, "mean_difference": 0.715, "mean_absolute_difference_as_percent_of_the_mean_size": 11.5, "mean_absolute_difference_in_changes_between_members_as_percent_of_their_mean_size": 6.5}, "HSE06 against r²SCAN+rVV10": {"on_each_member's_sign": {"agree": 2, "disagree": 0}, "on_each_pair's_order": {"agree": 1, "disagree": 0}, "mean_difference": 0.71, "mean_absolute_difference_as_percent_of_the_mean_size": 11.5, "mean_absolute_difference_in_changes_between_members_as_percent_of_their_mean_size": 4.3}}}, {"quantity": "the energy of the change from the bare film, against free H2O at 0 K, in eV for each (H2O taken up)", "methods_and_checks": ["Single points, in VASP unless another code is named, on r²SCAN+rVV10 structures that the learned potential PET-MAD searched, at 0 K with static nuclei. One-shot HSE06 is HSE06's energy and levels on r²SCAN+rVV10's orbitals, without self-consistency. r²SCAN+rVV10's adsorption energies of water, with no vibrations, against 10 heats measured on oxides' powders: 39% off on average (our mark is 25%), and 10 are too large in size; the changes between them are 59% off (mark 50%), and 26 of 33 go the right way. This missed our marks. r²SCAN+rVV10's adsorption energies of water and ammonia, with no vibrations, against 6 from thermal desorption off single faces of TiO2 and MgO: 24% off on average (our mark is 25%), and 5 are too large in size; the changes between them are 40% off (mark 50%), and 6 of 6 go the right way. This met our marks. r²SCAN+rVV10's surface energies with water, against 7 measured on powders: 62% off on average (our mark is 25%), and 0 are too large in size; the changes between them are 92% off (mark 50%), and 13 of 17 go the right way. This missed our marks. A search with twice the effort, from another seed, found a lower form, by over 0.02 J/m², in 3 of 34 films with an ending or moved ions that keep their phase. The largest gain was 0.09 J/m², or 8% of their mean surface energy. The records give the forms so found, but a film with no such start may have missed as much."], "members": [{"member": "monoclinic (P2₁/c), (-111)", "note": "Some of its molecules are on no cation, and its levels depend on how those are turned, so they aren't compared.", "r²SCAN+rVV10": -1.224, "r²SCAN": -1.087, "PBEsol": -1.099, "LDA": -1.46, "one-shot HSE06": -0.926, "HSE06": -0.93}, {"member": "monoclinic (P2₁/c), (111)", "r²SCAN+rVV10": -1.353, "r²SCAN": -1.205, "PBEsol": -1.187, "LDA": -1.591, "one-shot HSE06": -1.025, "HSE06": -1.029}, {"member": "polar orthorhombic (Pca2₁), (111)", "note": "Its faces have over 11 μC/cm² of uncancelled charge. Its polar shift is only rough, and can be off by up to 40% of the crystal's. It's taken from its middle cations' bonded anions alone, as the film is too thin or too rearranged for their whole cages. Some of its molecules are on no cation, and its levels depend on how those are turned, so they aren't compared.", "r²SCAN+rVV10": -1.276, "r²SCAN": -1.135, "PBEsol": -1.132, "LDA": -1.525, "one-shot HSE06": -0.971, "HSE06": -0.974}, {"member": "tetragonal (P4₂/nmc), (101)", "note": "A film that we count as having left this phase is 0.03 J/m² lower in r²SCAN+rVV10.", "r²SCAN+rVV10": -1.238, "r²SCAN": -1.103, "PBEsol": -1.073, "LDA": -1.449, "one-shot HSE06": -0.94, "HSE06": -0.942}], "agreement": {"margin": 0.03, "all methods": {"on_each_member's_sign": {"agree": 4, "disagree": 0}, "on_each_pair's_order": {"agree": 5, "disagree": 0, "too_close_to_tell": 1}}, "r²SCAN against r²SCAN+rVV10": {"on_each_member's_sign": {"agree": 4, "disagree": 0}, "on_each_pair's_order": {"agree": 5, "disagree": 0, "too_close_to_tell": 1}, "mean_difference": 0.14, "mean_absolute_difference_as_percent_of_the_mean_size": 11.0, "mean_absolute_difference_in_changes_between_members_as_percent_of_their_mean_size": 10.1}, "PBEsol against r²SCAN+rVV10": {"on_each_member's_sign": {"agree": 4, "disagree": 0}, "on_each_pair's_order": {"agree": 5, "disagree": 0, "too_close_to_tell": 1}, "mean_difference": 0.15, "mean_absolute_difference_as_percent_of_the_mean_size": 11.8, "mean_absolute_difference_in_changes_between_members_as_percent_of_their_mean_size": 33.9}, "LDA against r²SCAN+rVV10": {"on_each_member's_sign": {"agree": 4, "disagree": 0}, "on_each_pair's_order": {"agree": 5, "disagree": 0, "too_close_to_tell": 1}, "mean_difference": -0.233, "mean_absolute_difference_as_percent_of_the_mean_size": 18.3, "mean_absolute_difference_in_changes_between_members_as_percent_of_their_mean_size": 27.3}, "one-shot HSE06 against r²SCAN+rVV10": {"on_each_member's_sign": {"agree": 4, "disagree": 0}, "on_each_pair's_order": {"agree": 5, "disagree": 0, "too_close_to_tell": 1}, "mean_difference": 0.307, "mean_absolute_difference_as_percent_of_the_mean_size": 24.1, "mean_absolute_difference_in_changes_between_members_as_percent_of_their_mean_size": 22.8}, "HSE06 against r²SCAN+rVV10": {"on_each_member's_sign": {"agree": 4, "disagree": 0}, "on_each_pair's_order": {"agree": 5, "disagree": 0, "too_close_to_tell": 1}, "mean_difference": 0.304, "mean_absolute_difference_as_percent_of_the_mean_size": 23.9, "mean_absolute_difference_in_changes_between_members_as_percent_of_their_mean_size": 22.6}}}, {"quantity": "the mean surface stress, in N/m", "methods_and_checks": ["Single points, in VASP unless another code is named, on r²SCAN+rVV10 structures that the learned potential PET-MAD searched, at 0 K with static nuclei. One-shot HSE06 is HSE06's energy and levels on r²SCAN+rVV10's orbitals, without self-consistency. It hasn't been checked against measurements. A search with twice the effort, from another seed, found a lower form, by over 0.02 J/m², in 3 of 34 films with an ending or moved ions that keep their phase. The largest gain was 0.09 J/m², or 8% of their mean surface energy. The records give the forms so found, but a film with no such start may have missed as much."], "members": [{"member": "monoclinic (P2₁/c), (-111)", "note": "Some of its molecules are on no cation, and its levels depend on how those are turned, so they aren't compared.", "r²SCAN+rVV10": 1.4}, {"member": "monoclinic (P2₁/c), (111)", "r²SCAN+rVV10": 0.43}, {"member": "polar orthorhombic (Pca2₁), (111)", "note": "Its faces have over 11 μC/cm² of uncancelled charge. Its polar shift is only rough, and can be off by up to 40% of the crystal's. It's taken from its middle cations' bonded anions alone, as the film is too thin or too rearranged for their whole cages. Some of its molecules are on no cation, and its levels depend on how those are turned, so they aren't compared."}, {"member": "tetragonal (P4₂/nmc), (101)", "note": "A film that we count as having left this phase is 0.03 J/m² lower in r²SCAN+rVV10.", "r²SCAN+rVV10": 0.2}]}]}